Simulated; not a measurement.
{"formula": "LaAg2Al10", "space_group": "Fmmm", "property": "optical response and colour of a metal", "method": {"name": "r²SCAN", "program": "dft", "known_error": "In our tests on 21 metals, its reflectance near 633 nm missed the measured one by 4 percentage points in the median, but by 19 to 28 in copper, TiN and AuAl₂, and in an earlier test by 38 in VN."}, "notes": ["The spectrum is that of independent particles, without local fields or spin–orbit coupling. The free electrons' damping isn't calculated, but taken as 0.1 eV. The transitions between bands are smeared by 0.1 eV, and their lifetimes, which would smooth peaks and dips, are left out.", "A reflectance is a flat surface's at normal incidence, and the colour is that of its mirror reflection in daylight. They and ε are means over polarisations. The film is free-standing and has that mean ε, and the sunlight is AM1.5G. The sphere is far smaller than the wavelength, and a value for a range is a mean over photon energy.", "r²SCAN misplaces the f levels of La, so the transitions from or to them are unreliable.", "The lowest plasmon is taken as the first energy at which ε₁ rises through zero with an ε₂ under 2, or under 5 if that zero is sharp. The strongest peak of energy loss can lie far higher. Over 8 eV ε₁ often grazes zero, so the plasmon can be many eV wide, and another zero could have counted. Its energy hasn't been tested against measurement."], "values": {"unscreened_plasma_energy_of_free_electrons_eV": 6.19, "least_unscreened_plasma_energy_over_polarisations_eV": 4.74, "polarisation_of_plasmon_and_onset": "along c", "lowest_plasmon_eV": 14.07, "interband_onset_eV": null, "reflectance_percent": {"450 nm": 74, "550 nm": 77, "633 nm": 79, "650 nm": 79}, "permittivity_at_633_nm": {"ε1": -26, "ε2": 27}, "interband_ε2": {"0.5 eV": 167, "0.75 eV": 105, "1 eV": 81, "1.25 eV": 54, "1.5 eV": 39, "2 eV": 25, "3 eV": 14, "5 eV": 3.7}, "plasmonic_quality_−ε1/ε2_at_633_nm": 0.98, "colour_CIELAB": {"L*": 90, "a*": 1, "b*": 2, "C*": 2}, "sunlight_absorbed_by_an_opaque_piece_percent": 21, "daylight_through_a_10_nm_film_percent": 14, "width_of_hyperbolic_range_eV": 0.0, "absorption_of_a_small_sphere_in_water_um2_per_um3": {"400 to 700 nm": 8.4, "700 to 1350 nm": 1.9}, "mean_interband_ε2_from_800_to_2500_nm": 82}, "structure": {"cell": {"a": 5.366, "b": 12.775, "c": 13.59}, "sites": [["La", "4a", 0, 0, 0], ["Ag", "8d", 0.25, 0, 0.25], ["Al", "8e", 0.25, 0.25, 0], ["Al", "16m", 0, 0.112, 0.3873], ["Al", "16m", 0, 0.1802, 0.1767]], "relaxed_in": "r²SCAN", "starting_structure": "a calculated one from the Alexandria database"}, "ground_state": {"method": "r²SCAN", "program": "dft", "energy_above_hull_meV_per_atom": 47, "magnetic_order": "none"}, "notes_on_the_results": {"notes": ["The free electrons' plasma energy is 6.19 eV (6.1 along a, 4.7 along b and 7.5 along c). The plasmon is given for light polarised along c, where the crystal conducts best. With the transitions between bands, the lowest plasmon lies at 14.07 eV, where that polarisation's ε₁ rises through zero and ε₂, with the free electrons' part, is 0.37.", "For light polarised along c, the ε₂ of the transitions between bands is already over 1 at 0.3 eV, the lowest energy that is looked at, so no onset is given. A clear window, in which it stays under 1 just above the plasmon, is looked for only where the plasmon lies under 5 eV.", "At 633 nm, by axis, ε is −28 + 33i along a, −20 + 30i along b and −32 + 19i along c. Depending on the polarisation, it reflects 78% along a, 73% along b and 84% along c, a contrast of 11 points.", "The absorption of a small sphere of it in water has no strong, clear peak between 0.5 and 5 eV, but rises to 73 μm² per μm³ by 5 eV. The sphere's plasmon needs ε₁ near −3.5 and a small ε₂."]}, "run_times": {"this_property": ["r²SCAN single point with independent-particle optics (13 atoms, 256 k-points, 128-point k-mesh for the optics, 123 bands, k·p interpolation between the k-points): 1.8 min on 4 vCPUs (AMD EPYC)."]}}